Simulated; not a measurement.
{"formula": "VB3", "space_group": "C2/m", "property": "surface energy and work function", "of": {"face": "(1 1 1)", "termination": "B, with B at 0.13 Å and V at 0.30 Å beneath it as cut"}, "method": {"name": "r²SCAN on a slab", "program": "dft", "known_error": "In our r²SCAN tests, work functions were 0.2 eV too low on average and up to 0.7 (37 faces of 16 crystals), and five elements' mean surface energies within 21% of measurement; compounds' are untested."}, "notes": ["The surface stress is rough: in our test on one face of a metal, it went from 0.8 to 1.9 N/m with the mesh and the thickness.", "The slab is bare and stoichiometric. A learned potential (PET-OMat) chose its cut and starting positions, from which r²SCAN relaxed it. A reconstruction may have been missed, and no other thickness was tried."], "values": {"surface_energy_J_per_m2": 2.59, "work_function_eV": 4.86, "tensile_surface_stress_averaged_over_directions_N_per_m": 0.9, "outer_atoms_move_out_from_slab_middle_A": {"B": -0.19}}, "structure": {"cell": {"a": 7.586, "b": 2.942, "c": 5.89, "beta": 110.31}, "sites": [["V", "4i", 0.1914, 0, 0.1668], ["B", "4i", 0.0554, 0, 0.7162], ["B", "4i", 0.19, 0, 0.5257], ["B", "4i", 0.462, 0, 0.1229]], "relaxed_in": "r²SCAN", "starting_structure": "a calculated one from the Open Quantum Materials Database", "slab": {"atoms": 40, "thickness_A": 11.6, "surface_cell": {"a": 4.07, "b": 6.58, "gamma": 97.3}}}, "ground_state": {"method": "r²SCAN", "program": "dft", "energy_above_hull_meV_per_atom": 35, "magnetic_order": "none"}, "notes_on_the_results": {"notes": ["The cut breaks 37.6 V–B (2.22 to 2.49 Å), 15.1 V–V (2.83 to 2.94 Å) and 11.3 B–B (1.78 to 1.81 Å) bonds per nm², for the two new faces together."]}, "run_times": {"this_property": ["The learned potential PET-OMat, first guess at the structure, which DFT may not use (8 atoms): 10 s on 4 vCPUs (Intel Xeon).", "The learned potential PET-OMat, screening and relaxations of candidate slabs, 3 runs (at most 112 atoms): from 45 s (1 face) to 4.6 min (14 faces) on 16 vCPUs (AMD EPYC), summing to 6.3 min.", "r²SCAN relaxation in a fixed cell (40 atoms, 54 k-points, cell with vacuum, 6 steps): 4 s on one H100 GPU.", "r²SCAN relaxation in a fixed cell (24 atoms, 169 k-points, cell with vacuum, 6 steps): 30 s on 16 vCPUs (AMD EPYC).", "r²SCAN single point, 3 runs: from 15 s (8 atoms, 3,528 k-points) to 33 s (24 atoms, 361 k-points, cell with vacuum) on 16 vCPUs (AMD EPYC), summing to 75 s.", "r²SCAN single point (8 atoms, 4,332 k-points): 43 s on 4 vCPUs (Intel Xeon 6975P-C).", "r²SCAN relaxation in a fixed cell (56 atoms, 35 k-points, cell with vacuum, 6 steps): 31 s on 16 vCPUs (AMD EPYC).", "r²SCAN single point, 2 runs: 22 s (8 atoms, 3,600 k-points) and 37 s (56 atoms, 80 k-points, cell with vacuum) on 16 vCPUs (AMD EPYC).", "Together these used 2.6 vCPU-hours and 4 s of an H100.", "These runs were for 3 cuts of its faces together."]}}